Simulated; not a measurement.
{"formula": "Ti3CoPt", "space_group": "P2_1/m", "property": "magnetic ground state among collinear orders", "method": {"name": "r²SCAN", "program": "dft", "known_error": "On metals of V to Ni other than oxides and halides in our tests, it told rightly whether a magnet has a net moment or is an antiferromagnet in 82 of 96, made strong magnets' net moments 14% too large on average, and gave moments to 13 of 22 that have no magnetic order. Its competing phases and elements may have used any of our builds. Put on one zero, their energies agreed within 0.13 meV per atom in nine of ten, but about one magnetic run in fifty ended in another state."}, "notes": ["The moments are spins alone, and a site's is that within a sphere whose radius is about 0.4 of its atom's shortest bond.", "A label such as Ti1 counts that element's sites, in the structure's order.", "The values with spin–orbit coupling rest on a further run, with no atom moved and the spins started along c. All the others leave it out.", "r²SCAN puts the magnetic metals Cr, Fe and Co too low in energy beside many of their compounds, so one that has been made can seem unstable, most of all where that element is among its competing phases.", "Plain r²SCAN's moments in the antiferromagnetic metals that we tested were about right where the measured ones are large, but 1 to 2 μB too high where those are about 2 μB or less. Plain r²SCAN also gives moments, small or large, to many metals that have no magnetic order."], "caution": "Some of these results are doubtful; see the notes after them.", "structure": {"cell": {"a": 5.176, "b": 4.339, "c": 7.146, "beta": 110.51}, "sites": [["Ti", "2e", 0.0233, 0.25, 0.2348], ["Ti", "2e", 0.325, 0.25, 0.9623], ["Ti", "2e", 0.6198, 0.25, 0.4115], ["Co", "2e", 0.1296, 0.25, 0.6007], ["Pt", "2e", 0.7083, 0.25, 0.7967]], "relaxed_in": "r²SCAN", "starting_structure": "a calculated one from the Alexandria database"}, "values": {"magnetic_order": "antiferromagnetic", "kind_of_order_is_decided_in_this_method": false, "net_moment_μB_per_formula_unit": 0.0, "site_moments_μB": {"Ti1": [0.06, -0.06], "Ti2": [0.65, -0.65], "Ti3": [0.05, -0.05], "Co": [0.95, -0.95]}, "with_spin_orbit": {"sizes_of_spin_moments_μB": {"Ti": {"from": 0.05, "to": 0.65}, "Co": 0.96}}, "without_it_on_the_same_k_points": {"sizes_of_spin_moments_μB": {"Ti": {"from": 0.05, "to": 0.65}, "Co": 0.96}}, "list_of_orders": [{"order": "the ground state's order (spins opposed in all of the Co–Ti2 pairs at 2.44 Å, all of the Co–Co pairs at 2.69 Å and none of the Ti2–Ti2 pairs at 4.18 Å)", "energy_meV_per_magnetic_atom": -5.6}, {"order": "parallel spins", "energy_meV_per_magnetic_atom": -2.0}, {"order": "spins opposed in all of the Co–Ti2 pairs at 2.44 Å, none of the Co–Co pairs at 2.69 Å and none of the Ti2–Ti2 pairs at 4.18 Å", "energy_meV_per_magnetic_atom": 0}]}, "ground_state": {"method": "r²SCAN", "program": "dft", "energy_above_hull_meV_per_atom": 122}, "notes_on_the_results": {"notes": ["By their coarse meshes of k-points, the list's energies can be several meV off.", "The magnetic order is undecided, since the lowest states are too close to rank with confidence. One of them has a net moment of 1.3 μB per formula unit, and the values are for another. Spins are opposed in all of the Co–Ti2 pairs at 2.42 Å and in all of the Co–Co pairs at 2.69 Å. The spins form alternating (001) layers, 1.4 to 2.7 Å apart.", "This is the lowest state found from 26 collinear starts. The list's distances and energies, per magnetic atom, are from rougher runs with fewer k-points, on the structure relaxed from parallel spins. With the two compared states relaxed and with the full k-points, this state lies 1.8 meV per magnetic atom below parallel spins. The list leaves out further states, from +2.1 up. The atoms that count as magnetic here are 1/3 of the Ti and all of the Co."]}}